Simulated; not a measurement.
{"formula": "CsLiHgTe2", "space_group": "I-4m2", "property": "point defect", "of": {"defect": "Te vacancy"}, "method": {"name": "HSE06 supercell at one k-point, with the atoms held where r²SCAN+rVV10 left them after a search in PBEsol, and corrected for its size", "program": "VASP 6.6.1, with our DFT code for the band gap and the permittivities, and pydefect 0.10.1 for the correction", "known_error": "Seven anion vacancies' levels were 0.5 eV from measured ones on average."}, "notes": ["Charges from +2 to −2 were calculated, in a supercell of 50 atoms whose images lie 10.7 Å apart. There, at one mean-value k-point, away from Γ, VASP relaxed 13 defect structures with PBEsol, and then, with r²SCAN+rVV10, the best at each charge that the defect held. A relaxation stops, often at its first step in the second functional, once it is predicted to gain under 4 meV more in the first or 8 meV in the second, and that gain is counted. One that runs out of steps may have up to 50 meV left. The size correction (after Kumagai and Oba) uses a static permittivity of 10.1 to 13.8 by axis.", "Only the nearest neighbours are listed, so longer bonds may be left out.", "The remaining notes are on the crystal's structure and ground state.", "Without spin–orbit coupling, a narrow gap in r²SCAN+rVV10 of a compound of Sb, Te, Hg or Tl can be too wide as well as too narrow.", "With spin–orbit coupling a gap in r²SCAN+rVV10 is usually too narrow, so it needn't be nearer the real one than the gap without."], "caution": "Some of these results are doubtful; see the notes after them.", "structure": {"cell": {"a": 4.621, "c": 15.528}, "sites": [["Cs", "2a", 0, 0, 0], ["Li", "2c", 0, 0.5, 0.25], ["Hg", "2d", 0, 0.5, 0.75], ["Te", "4e", 0, 0, 0.3593]], "relaxed_in": "r²SCAN+rVV10", "starting_structure": "a guess, made by putting other elements into another crystal's structure, and relaxing or resizing it with learned potentials"}, "values": {"host_band_gap_eV": 1.5, "stable_charges": [2, 0, -2], "further_charges_may_be_stable": true, "transition_levels": [{"charges": "+2/0", "above_valence_band_eV": 0.73, "below_conduction_band_eV": 0.77}, {"charges": "0/-2", "above_valence_band_eV": 1.4, "below_conduction_band_eV": 0.11}]}, "ground_state": {"method": "r²SCAN+rVV10", "program": "our DFT code", "energy_above_hull_meV_per_atom": 0, "magnetic_order": "none"}, "notes_on_the_results": {"notes": ["VASP then ran HSE06 on six of the defect's structures and on the perfect cell, with the atoms held. Those are the states that were stable in r²SCAN or might become so, and the hybrid hasn't tested any other charge. The valence-band top is the perfect cell's highest level, moved by r²SCAN's step from its k-point to the true top, and the gap of 1.5 eV is HSE06's by our DFT code. These values leave out spin–orbit coupling, which narrows the ground state's gap by 0.22 eV.", "As the Fermi level rises through the gap, the defect's charge goes from +2 to 0, then −2. (+2/0) lies 0.73 eV above the valence-band top and 0.77 eV below the conduction-band bottom. It takes more than one electron at once (negative U), and there the charge +1 lies 0.26 eV higher. (0/−2) lies 1.40 eV above the valence-band top and 0.11 eV below the conduction-band bottom. It takes more than one electron at once, but there the charge −1 lies 0.02 eV higher, so near that a negative U isn't shown.", "Counting from the valence-band top, the study from r²SCAN+rVV10's energies, in the same gap, has (+2/0) at 0.56 eV; (0/−1) at 1.27 eV; (−1/−2) at 1.28 eV.", "At a charge of +2, its 2 nearest Li (at first 2.87 Å away) move about 0.45 Å outwards, and its 2 nearest Hg (at first 2.87 Å away) move about 0.65 Å outwards. At a charge of 0, its 2 nearest Li (at first 2.87 Å away) move about 0.25 Å outwards, and its 2 nearest Hg (at first 2.87 Å away) move about 0.75 Å inwards. At a charge of −2, one Hg atom nearby moves 1.1 Å towards the site, and then has 4 Li at 2.95 to 3.74 Å, 3 Te at 3.22 to 3.44 Å, 1 Hg at 3.34 Å and 2 Cs at 3.85 to 3.89 Å, while one other Hg atom moves 1.1 Å towards the site.", "That near the conduction-band bottom, and at so high a charge, (0/−2) may not lie in the gap at all, given the error of the correction for the cell's size.", "The remaining notes are on the crystal's structure and ground state.", "Learned potentials relaxed some other structures of this formula and put them higher, and DFT didn't calculate them, so one may still be lower."]}, "run_times": {"this_property": ["Our DFT code, r²SCAN single point, 2 runs (5 atoms): 5 s (75 k-points) and 7 s (243 k-points) on 4 vCPUs (Intel Xeon).", "Our DFT code, r²SCAN single point with band energies, 3 runs (5 atoms): from 9 s (75 k-points, bands at 3 k-points) to 16 s (75 k-points, bands at 54 k-points) on 4 vCPUs (Intel Xeon), summing to 36 s.", "Our DFT code, HSE06 single point (5 atoms, 147 k-points): 51 s on 16 vCPUs (Intel Xeon).", "Our DFT code, r²SCAN DFPT Γ-point phonons, permittivity and Born charges with their ground state (5 atoms, 147 k-points, 588-point k-mesh for the density and further k-points of its own for the field's response): 61 s on 16 vCPUs (Intel Xeon).", "pydefect, finite-size charge corrections, 22 runs: 2 to 3 s each on 4 vCPUs, summing to 50 s.", "Its runs, timed or not, include those on the perfect crystal, and the semilocal search for the defect's structures."]}}